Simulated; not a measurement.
{"formula": "La5AgSi2", "space_group": "I4/mcm", "property": "relaxed structure and formation energy", "method": {"name": "r²SCAN", "program": "dft", "known_error": "On alloys and other crystals with few anions or none in our tests, it missed measured formation enthalpies by 0.05 eV per atom and volumes by 1.5% on average. Its competing phases and elements may have used any of our builds. Put on one zero, their energies agreed within 0.13 meV per atom in nine of ten, but about one magnetic run in fifty ended in another state."}, "notes": ["A learned potential took the relaxation's first steps, and DFT finished it. No distortion of lower symmetry was looked for, except any that an order of spins or orbitals brings, so the crystal may be unstable against one.", "The hull is built from a list of measured and predicted phases of these elements, in the same method. Most of those were relaxed by a learned potential and then loosely by DFT, which in a few left the potential's cell as it was.", "In our tests the cohesive energies of 22 transition metals missed by 0.4 eV per atom on average, and a compound carries its elements' errors in proportion.", "The states at the Fermi level are averaged over about 0.1 eV.", "A label such as La1 counts that element's sites, in the structure's order.", "The formation energy is relative to double hcp La, fcc Ag and diamond Si.", "Our list of phases has no other structure of this formula, so none was compared."], "caution": "Some of these results are doubtful; see the notes after them.", "values": {"formation_energy_eV_per_atom": -0.494, "energy_above_hull_meV_per_atom": 24, "cohesive_energy_eV_per_atom": 4.48, "band_gap_eV": 0.0, "states_at_fermi_level_per_eV_per_atom": 0.93, "unenhanced_sommerfeld_coefficient_mJ_per_K2_per_mol_of_atoms": 2.19, "density_g_per_cm3": 5.96, "volume_Å3_per_atom": 29.89, "magnetic_order": "antiferromagnetic", "kind_of_order_is_decided_in_this_method": false, "net_moment_μB_per_formula_unit": 0.0, "dimensions_of_bonding": 3, "is_polar": false, "nearest_neighbours_Å": {"Si–Si": 2.49, "La–Si": 3.16, "La–Ag": 3.37}, "neighbours": {"La1": "4 Si at 3.19 Å, 8 La at 3.61 Å and 2 Ag at 3.84 Å", "La2": "3 Si (2 at 3.16 and 1 at 3.19 Å), 2 Ag at 3.37 Å and 4 La (2 at 3.61, 1 at 3.77 and 1 at 3.94 Å)", "Ag": "10 La (8 at 3.37 and 2 at 3.84 Å)", "Si": "1 Si at 2.49 Å and 8 La (4 at 3.16 and 4 at 3.19 Å)"}, "lowest_mixture_of_other_formulas": [{"formula": "La5Si3", "space_group": "I4/mcm", "share_of_atoms": 0.667, "formation_energy_eV_per_atom": -0.676, "structure_is_from": "the Materials Project"}, {"formula": "La2Ag", "space_group": "Pnma", "share_of_atoms": 0.25, "formation_energy_eV_per_atom": -0.181, "structure_is_by_analogy": true}, {"formula": "LaAg", "space_group": "Pnma", "share_of_atoms": 0.083, "formation_energy_eV_per_atom": -0.268, "structure_is_by_analogy": true}], "energy_above_that_mixture_meV_per_atom": 24}, "structure": {"cell": {"a": 7.894, "c": 15.349}, "sites": [["La", "4c", 0, 0, 0], ["La", "16l", 0.1764, 0.6764, 0.1395], ["Ag", "4a", 0, 0, 0.25], ["Si", "8h", 0.3885, 0.8885, 0]], "relaxed_in": "r²SCAN", "before_relaxation": {"source": "a calculated one from the Alexandria database", "space_group": "I4/mcm", "cell": {"a": 7.859, "c": 15.263}, "sites": [["La", "4c", 0, 0, 0], ["La", "16l", 0.1752, 0.6752, 0.1396], ["Ag", "4a", 0, 0, 0.25], ["Si", "8h", 0.3868, 0.8868, 0]]}}, "notes_on_the_results": {"notes": ["The relaxed crystal is itself among the listed phases, one from Alexandria.", "The magnetic order is undecided, since the lowest states are too close to rank with confidence. DFT often gives a metal weak moments that the real one lacks, so this one's may not be real."]}, "run_times": {"relaxation_and_ground_state": ["The learned potential PET-MAD, first guess at the structure, which DFT may not use (16 atoms): 14 s on 4 vCPUs (AMD EPYC).", "r²SCAN single point, 6 runs (16 atoms): from 18 s (75 k-points, light settings) to 94 s (75 k-points, spin-polarised, light settings) on 4 vCPUs (AMD EPYC), summing to 5.2 min.", "r²SCAN single point, 6 runs (spin-polarised): from 24 s (16 atoms, 75 k-points, light settings) to 89 s (32 atoms, 100 k-points) on 16 vCPUs (AMD EPYC), summing to 4.8 min.", "r²SCAN relaxation, 2 runs (spin-polarised): 68 s (16 atoms, 5×5×5 k-mesh, 6 steps) and 2.9 min (32 atoms, 100 k-points, 4 steps) on 16 vCPUs (AMD EPYC).", "r²SCAN single point with band energies (32 atoms, 100 k-points, bands at 45 k-points, spin-polarised): 3.2 min on 16 vCPUs (AMD EPYC).", "Together these used 3.6 vCPU-hours."]}}